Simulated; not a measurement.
{"formula": "GeTa2O6", "space_group": "Cc", "property": "point defect", "of": {"defect": "Ti on Ta's site", "site": ["Ta", "4a", 0.1637, 0.2474, 0.3718]}, "method": {"name": "r²SCAN supercell at one k-point, searched from several starting structures in PBEsol, relaxed in VASP, given its energies by single points in our DFT code, corrected for its size, and set against HSE06's band edges", "program": "VASP 6.6.1 for the supercells' structures, with our DFT code for their energies, our DFT code for the band edges and the permittivity, and pydefect 0.10.1 for the correction", "known_error": "Twenty-four acceptors' levels were 0.26 eV from measured ones on average, and mostly too deep, and localised holes were up to 0.8 eV too deep; formation energies were 0.5 eV off for Schottky and Frenkel pairs, nearly all in halides, and a like calculation of neutral oxygen vacancies was 0.8 eV off. All those tests but the oxygen vacancies' had VASP's energies for the supercells, and not our DFT code's. The cells weren't relaxed again in our DFT code, which would usually change the energies only slightly."}, "notes": ["Charges from +1 to −2 were calculated, in a supercell of 72 atoms whose images lie 10.4 Å apart. There, at one mean-value k-point, away from Γ, VASP relaxed twelve defect structures with PBEsol, and then, with r²SCAN, the best at each charge that the defect held. A relaxation stops, often at its first step in the second functional, once it is predicted to gain under 4 meV more in the first or 8 meV in the second, and that gain is counted. One that runs out of steps may have up to 50 meV left. The size correction (after Kumagai and Oba) uses a static permittivity of 20 to 45 by axis. Of two sites it is on the one that is lowest at a charge of −1, by 0.06 eV in PBEsol. Its other charges were started only there, and on another site its levels may differ.", "Where Ti has a partly filled d or f shell, its levels are less sure, since r²SCAN misplaces such a shell.", "This Ti has no valence electron left to give once the defect's charge is −1, so at +1 the further holes are on the host's atoms. Only the nearest neighbours are listed, so longer bonds may be left out. In such a compound of Ta, HSE06's gap may be too wide as well as too narrow, and the levels' depths err with it. The edges' error also passes into the formation energies of charged states, and of those with a shallow or localised carrier.", "The remaining notes are on the crystal's structure and ground state.", "The gap in r²SCAN is typically 20 to 30% too narrow, by our tests."], "caution": "Some of these results are doubtful; see the notes after them.", "structure": {"cell": {"a": 16.9, "b": 4.856, "c": 5.547, "beta": 90.03}, "sites": [["Ge", "4a", 0, 0.1912, 0], ["Ta", "4a", 0.1637, 0.2474, 0.3718], ["Ta", "4a", 0.3268, 0.2544, 0.0341], ["O", "4a", 0.0618, 0.0775, 0.2991], ["O", "4a", 0.1348, 0.4578, 0.6354], ["O", "4a", 0.2103, 0.0627, 0.0495], ["O", "4a", 0.2738, 0.436, 0.3448], ["O", "4a", 0.3502, 0.044, 0.7607], ["O", "4a", 0.4235, 0.4244, 0.0804]], "relaxed_in": "r²SCAN", "starting_structure": "a guess, made by putting other elements into another crystal's structure, and relaxing or resizing it with learned potentials"}, "values": {"host_band_gap_eV": 3.3, "stable_charges": [1, 0, -1, -2], "transition_levels": [{"charges": "+1/0", "above_valence_band_eV": null, "below_conduction_band_eV": null}, {"charges": "0/-1", "above_valence_band_eV": 0.98, "below_conduction_band_eV": 2.32, "kind": "hole localised at the defect"}, {"charges": "-1/-2", "above_valence_band_eV": 2.81, "below_conduction_band_eV": 0.49}], "formation_energy_with_fermi_level_at_valence_band_top_eV": {"+1": null, "0": 1.12, "-1": 2.1, "-2": 4.91}, "formation_energy_with_fermi_level_in_mid_gap_eV": 0.45, "growth_for_these_energies": {"favours_the_defect": "most", "chemical_potentials_from_elements_at_0_K_eV": {"Ti": -4.53, "Ta": -4.0}, "in_equilibrium_with": ["the phases into which the crystal would decompose, in its place", "elemental Ge", "solid GeO₂ from the Materials Project", "solid Ta₂O₅ (structure by analogy)", "solid TiO₂ from the Materials Project"]}, "unpaired_electrons": {"+1": null, "0": 1, "-1": 0, "-2": 1}}, "ground_state": {"method": "r²SCAN", "program": "our DFT code", "energy_above_hull_meV_per_atom": 18, "magnetic_order": "none"}, "notes_on_the_results": {"notes": ["Aligned by the mean electrostatic potential, HSE06's valence-band top lies 0.33 eV below r²SCAN's, and its conduction-band bottom 0.34 eV above r²SCAN's, whose gap is 2.63 eV with the supercell's settings. These values leave out spin–orbit coupling, which narrows the ground state's gap by 0.05 eV. Unless it is said below, a deep level stays put while those edges move, so its depth changes by that edge's shift.", "The formation energies and levels are from single points in our DFT code with r²SCAN, at the same k-point, on the structures that VASP relaxed: the perfect cell's and the defect's at charges of +1, 0, −1 and −2, and also as the trapped hole distorts it. The elements' energies are our DFT code's too, as the chemical potentials are. The structures, the spins, the orbitals that decide which states count and the relaxation that follows a capture are VASP's. So are r²SCAN's own gap and band edges above, and the energy by which the perfect crystal traps a carrier, which therefore compares only roughly with the energies here.", "The level (+1/0) isn't settled, since if the localised hole comes out too deep, it comes out too near the valence band. At the level (0/−1) the hole is localised on a single Ge (one with 3 O neighbours). Its energy is taken from the orbital that it empties, in the distorted cell with that orbital filled, since r²SCAN would spread it out, and moves with the valence-band top from r²SCAN to HSE06. In our tests holes that spread this far over their neighbours came out 0.2 to 0.3 eV too deep in a cell of the usual size.", "At a charge of −1, it has 6 O at 1.80 to 2.19 Å, where Ta had 6 O at 1.85 to 2.15 Å. At a charge of −2, with one unpaired electron and 65% of the atoms' spin on one Ti, it has 6 O at 1.92 to 2.16 Å, where Ta had 6 O at 1.85 to 2.15 Å. At a charge of +1, it has 6 O at 1.79 to 2.21 Å, where Ta had 6 O at 1.85 to 2.15 Å. At a charge of 0 the defect has the localised hole. 45% of its orbital is on one Ge, with 25% in all on three O nearby. The Ge's 3 bonds to O, of 1.90 to 2.03 Å, shorten by between 0.10 and 0.15 Å. The Ge moves 0.27 Å relative to those neighbours.", "These energies put the crystal 18 meV per atom above its competing phases of other formulas, which is within the functional's error, so it is taken as level with them, which narrows the chemical potentials' range or fixes them.", "The following capture's numbers are only for information, and aren't settled, since the carrier is loosely trapped, and in GaN such a one's emission came out 0.8 eV too low. At a charge of 0 the defect can capture an electron from the conduction-band bottom, which frees 2.32 eV. The atoms then move, by 2.9 amu^½ Å in mass-weighted distance, and give 1.00 eV to phonons, so the emission peaks at 1.32 eV. Of that relaxation, 0.30 eV is the correction for the cell's size, mostly for the ions' polarisation beyond it. The motion and its forces are only those within the cell. By the forces that set off that motion, the phonons' mean energy is 65 meV, and so the Huang–Rhys factor is 15. That makes the band 0.60 eV wide at half its height in the cold, and 0.65 eV at 300 K. The two states' parabolas cross 0.44 eV up, which is the classical barrier to capture without light. Any error in HSE06's gap passes into these energies.", "By this method a hole also traps itself in the perfect crystal, by 0.78 eV, so no more than the rest of its depth binds it to the defect.", "O₂ is taken as no richer than at 1000 K and 1 bar, and all else is at 0 K. With the Fermi level less than 1.20 eV below the conduction-band bottom its energy is below zero, so it would form until it had pushed the Fermi level back.", "With two or more holes, this defect may have a lower structure than the search found, since two O atoms can then bond, and not every pair was tried. So the values that this is likeliest to change aren't given, and the others are for the structures that were found."]}, "run_times": {"this_property": ["Our DFT code, r²SCAN single point (18 atoms, 36 k-points): 17 s on 4 vCPUs (Intel Xeon).", "Our DFT code, HSE06 single point with band energies (18 atoms, 36 k-points, bands at 3 k-points): 93 s on 16 vCPUs (Intel Xeon).", "Our DFT code, r²SCAN single point with band energies (18 atoms, 100 k-points, bands at 4 k-points): 64 s on 4 vCPUs (Intel Xeon).", "Our DFT code, r²SCAN DFPT Γ-point phonons, permittivity and Born charges with their ground state (18 atoms, 72 k-points, further k-points of its own for the field's response): 71 s on 16 vCPUs (AMD EPYC).", "pydefect, finite-size charge corrections, 22 runs: 2 to 3 s each on 4 vCPUs, summing to 47 s.", "Our DFT code, r²SCAN single point, 6 runs (72 atoms, 1 k-point): from 35 s (charged cell) to 1.8 min (spin-polarised, charged cell) on 4 vCPUs (Intel Xeon), summing to 5.5 min.", "Our DFT code, r²SCAN single point with band energies (18 atoms, 100 k-points, bands at 14 k-points): 44 s on 4 vCPUs (Intel Xeon).", "Its runs, timed or not, include those on the perfect crystal, and any on an element, but not those behind its hull of competing phases."]}}